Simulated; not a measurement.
{"formula": "Ti4N5", "space_group": "I4/m", "property": "electron–phonon coupling and superconductivity", "method": {"name": "Harmonic phonons and their coupling to the electrons by linear response in r²SCAN, without spin–orbit coupling, and then the isotropic Eliashberg equations, with an assumed μ* of 0.13, the conventional value (arXiv:cond-mat/9604124), which we take at the phonons' root mean square energy", "program": "dft", "known_error": "In our tests on 39 superconductors it gave 0.3 to 5.5 times the measured transition temperature, and typically 1.3 times, on 20 its λ was typically 1.5 times the value inferred from experiment, and a few metals that hardly superconduct, or don't, got transitions of up to 12 K."}, "notes": ["The mesh of phonons stands for a supercell 12 Å wide. The electrons' smearing of 0.4 eV, with which the phonons were calculated, can hide a weak charge-density wave. For the sums over the Fermi surface, the phonons and their coupling were interpolated onto a much denser mesh.", "Our own script gets the gap at 0 K, which is Δ and not 2Δ, from the isotropic transition by Mitrović's fit, the coherence length from that gap, and the penetration depth from λ and the plasma energy, as means over directions for a crystal without defects."], "caution": "Some of these results are doubtful; see the notes after them.", "structure": {"cell": {"a": 6.655, "c": 4.133}, "sites": [["Ti", "8h", 0.1035, 0.2893, 0], ["N", "2a", 0, 0, 0], ["N", "8h", 0.1857, 0.6088, 0]], "relaxed_in": "r²SCAN", "starting_structure": "a calculated one from the Alexandria database"}, "values": {"electron_phonon_coupling_lambda": 1.01, "lambda_by_the_element_that_moves": {"Ti": 0.77, "N": 0.23}, "three_lowest_branches_share_of_lambda_percent": 53, "most_strongly_coupled_share_of_the_zone_that_gives_half_of_lambda_percent": 28, "superconducting_temperature_K": 13, "superconducting_temperature_at_other_mu_star_K": {"0.10": 16, "0.16": 11}, "superconducting_temperature_anisotropic_K": 16, "superconducting_temperature_by_mcmillans_formula_K": 15, "superconducting_temperature_by_allen_and_dynes_formula_K": 16, "superconducting_gap_meV": 2.2, "gap_spread_percent": 120, "london_penetration_depth_nm": 79, "coherence_length_nm": 22, "sommerfeld_coefficient_with_phonon_enhancement_mJ_per_K2_per_mol_of_formula_units": 9.4, "states_of_both_spins_at_fermi_level_per_eV_per_atom": 0.22, "plasma_energy_eV": 3.6, "root_mean_square_fermi_speed_1e6_m_per_s": 0.47, "coupling_weighted_logarithmic_mean_phonon_energy_meV": 21, "coupling_weighted_root_mean_square_phonon_energy_meV": 34, "lambda_times_mean_square_phonon_energy_meV2": 1200, "phonon_energy_below_which_half_of_lambda_lies_meV": 17, "highest_phonon_energy_meV": 89}, "ground_state": {"method": "r²SCAN", "program": "dft", "energy_above_hull_meV_per_atom": 43, "magnetic_order": "none"}, "notes_on_the_results": {"notes": ["The anisotropic transition temperature is from equations that let the gap vary over the Fermi surface, and follow the density of states away from the Fermi level. At a quarter of that temperature, the middle 90% of the states at the Fermi level have gaps of 0.93 to 3.51 meV, a spread of 116% of their mean.", "With an eighth of the points on the mesh for the Fermi surface, λ comes out 2% lower, and the transition 0.4 K lower. The full mesh's density of states is within 3% of the converged one. The phonons' own mesh wasn't refined. The phonons were calculated directly at none of the wavevectors that would double the primitive cell, so an instability there could be missed."]}, "run_times": {"this_property": ["r²SCAN single point, 2 runs (9 atoms): 6 s (96 k-points) and 8 s (1,215 k-points) on 4 vCPUs (Intel Xeon).", "r²SCAN relaxation (9 atoms, 384 k-points, 2 steps): 15 s on 4 vCPUs (Intel Xeon Platinum 8175M).", "r²SCAN DFPT electron–phonon coupling with its ground state, Boltzmann resistivity and Eliashberg equations (9 atoms, 9×9×9 k-mesh, 3×3×3 q-mesh, 20×20×20 fine k- and q-mesh): 31 min on 60 vCPUs (AMD EPYC).", "Together these used 31 vCPU-hours."]}}